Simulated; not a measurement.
{"step": "cyclo[CH2CH2CH2CH2CH2]* → cyclo[CH2CH2CH2CH2CH]* + H*", "face": "RhAl(110)", "about": "Part of a network of reactions for the thermal atomic layer deposition of RhAl on itself. The slab was cut from the crystal at rev-vdW-DF2's lattice (a = 2.990 Å), and is 6.4 Å thick, with its lowest 50% of atoms held and Al and Rh outermost. In rev-vdW-DF2 it had the lowest surface energy of 8 endings of 5 low-index faces that aren't polar, each in its smallest cell, at chemical potentials midway between those of the film's equilibria with its two neighbouring solids. In rev-vdW-DF2's tests of this slab with Cl, CO and an adatom, a finer k-mesh than the energies' moved an energy of adsorption by up to 0.04 eV (2.3%), a wider cell (where the site was the same) by 0.009 eV (0.5%), and more held layers by 0.06 eV (3.7%), where the percentages are of those energies' mean size.", "method": "Plane-wave PAW DFT in our DFT code. rev-vdW-DF2 made the structures and vibrations, from starts that learned potentials proposed, and r²SCAN+rVV10, optB88-vdW and RPBE are single points on those structures. optB88-vdW is close kin to rev-vdW-DF2, so their agreement shows little, and RPBE has no dispersion, so it binds large fragments too weakly. A star marks what is adsorbed. Each fragment is alone in its cell on a clean face, where a film that grows is crowded and rough. Energies are electronic, with no zero-point energy unless they say so. The slab is Al32Rh32, with its lowest 32 atoms held, in a cell of 1.01 nm² by 25 Å, with a dipole correction. Its k-mesh is 2×2 shifted for structures and 3×3 for energies, which are extrapolated from a Gaussian smearing of 0.2 eV. Each energy had a search for lower electronic states. rev-vdW-DF2's also tested for a magnet, and the other methods have spin only where it found one. Wavenumbers are with the slab held still, so by the reduced mass the stretch of a bond to one of its atoms is too low, by up to about half where that atom is much the lighter. Reactants and products are each at their lowest found, and apart, from runs that aren't among those timed here. Free molecules and solids were relaxed in rev-vdW-DF2 too, in cells and meshes of their own, and each method has one cutoff for them and the slab. Atoms count as bonded within 1.22 times the sum of their covalent radii plus 0.1 Å, and hollows of different stacking aren't told apart.", "search": "The learned potential PET-MAD began 18 scans and 40 guesses with the bonds half made, and refined the lowest, which it also tried at 24 other places. Another learned potential climbed from 32 copies of the lowest tops. DFT tried 3 of the lowest paths, and a lower one may exist. Moves between sites and conformers are taken to be faster than the step. One calculator jumped between all these structures, which is the likely cause of any warning on its trajectory's energy.", "known_errors": ["Against 15 barriers of small molecules on Ru, Rh, Ir and NiAl, derived from measurements (three are those of functionals that match molecular beams, one of them RPBE), the mean absolute error was 0.41 eV (46% of the mean size) in rev-vdW-DF2, 0.50 (55%) in r²SCAN+rVV10, 0.35 (39%) in optB88-vdW and 0.16 (18%) in RPBE. On average rev-vdW-DF2 put the 7 from the gas 0.56 eV (77%) too low, the 5 splittings on the surface 0.29 eV (31%) too low and the 3 recombinations 0.28 eV (22%) too high. In rev-vdW-DF2, 29 differences between them of over 0.2 eV (0.87 on average) were 58% off, and 86% had the right sign. So rev-vdW-DF2 missed our pass mark (0.2 eV and 25%, with differences under 50% off and 85% right in sign). RPBE met it. Trends between faces are barely tested. No measured case had a halogen, a precursor or a large ligand, or was on Mo or a silicide.", "A random 162 steps were searched again on PET-MAD alone, about three times as hard and from another seed. In rev-vdW-DF2 its top was over 0.1 eV lower (about 14% of a typical barrier) in 24, and that much higher in 11. Only 10 of the lower ones were converged saddles that lead to the products, and those were at most 0.5 eV lower.", "As a test of the program alone, VASP made r²SCAN+rVV10 single points on the same structures for 1099 steps of smaller fragments without spin. Its barriers differed from our DFT code's by a mean 0.004 eV (0.6% of their mean size), and by at most 0.03."], "outcome": "The top is a saddle that was converged on DFT's forces, with a negative curvature along its mode. DFT relaxations from its two sides gave the structures before and after it. Those could stop at 0.05 eV/Å, so either may be a shelf and no true minimum.", "top_above_the_reactants_eV": {"rev-vdW-DF2": 0.88, "r²SCAN+rVV10": 0.9, "optB88-vdW": 0.98, "RPBE": 1.04, "range": "0.16 eV, 17% of their mean size (0.10 eV without RPBE)"}, "top_above_the_free_molecule_eV": {"rev-vdW-DF2": 0.29, "r²SCAN+rVV10": 0.2, "optB88-vdW": 0.34, "RPBE": 1.31, "range": "1.11 eV, 207% of their mean size (0.14 eV without RPBE)", "signs": "agree"}, "reaction_energy_eV": {"rev-vdW-DF2": 0.4, "r²SCAN+rVV10": 0.4, "optB88-vdW": 0.5, "RPBE": 0.69, "range": "0.29 eV, 58% of their mean size (0.10 eV without RPBE)", "signs": "agree"}, "rates": {"about": "By transition-state theory, at kT/h over the highest in free energy of the top and the two sides, with no tunnelling, diffusion or count of equivalent paths. Where two fragments meet, a constant is per site, and is to be multiplied by both coverages. The adsorbate's atoms vibrate harmonically on a rigid slab, with imaginary modes and those under 50 cm⁻¹ raised to that, which understates the entropy of what is loosely bound.", "°C": [200, 300, 400], "forward": {"rev-vdW-DF2_zero_point_change_to_the_top_eV": -0.13, "rev-vdW-DF2_prefactor_over_the_top_at_300_°C_per_s": "4.5e+12", "log10_rate_constant_per_s": {"rev-vdW-DF2": [4.6, 6.1, 7.1], "r²SCAN+rVV10": [4.4, 5.9, 6.9], "optB88-vdW": [3.6, 5.2, 6.4], "RPBE": [2.9, 4.7, 5.9], "range": [1.7, 1.4, 1.2], "range_without_RPBE": [1.0, 0.9, 0.7]}}, "backward": {"rev-vdW-DF2_zero_point_change_to_the_top_eV": 0.01, "rev-vdW-DF2_prefactor_over_the_top_at_300_°C_per_s": "3.9e+13", "log10_rate_constant_per_s": {"rev-vdW-DF2": [8.3, 9.3, 10.0], "r²SCAN+rVV10": [8.0, 9.0, 9.8], "optB88-vdW": [8.3, 9.3, 10.0], "RPBE": [9.7, 10.4, 11.0], "range": [1.7, 1.4, 1.2], "range_without_RPBE": [0.3, 0.3, 0.2]}}, "from_the_gas": {"about": "Of an ideal gas that is trapped at every collision, and then either leaves or takes this step, on 15 sites a nm².", "collisions_per_site_and_s_at_10_Pa": [9600.0, 8800.0, 8100.0], "log10_chance_per_collision": {"rev-vdW-DF2": [-5.6, -5.1, -4.8], "r²SCAN+rVV10": [-4.6, -4.4, -4.1], "optB88-vdW": [-6.0, -5.5, -5.1], "RPBE": [-16.4, -14.1, -12.4], "range": [11.8, 9.7, 8.3], "range_without_RPBE": [1.4, 1.1, 1.0]}}}, "in_rev-vdW-DF2": {"apart": {"cyclo[CH2CH2CH2CH2CH2]*": "no bond to the slab", "cyclo[CH2CH2CH2CH2CH]*": "C to 1 Rh", "H*": "H to 1 Al and 2 Rh"}, "along_the_path": {"before": {"eV_against_the_top_on_the_structures_mesh": -0.89, "parting_C10–H11_Å": 1.13, "bonded": "no bond to the slab"}, "top": {"eV_against_the_top_on_the_structures_mesh": 0.0, "parting_C10–H11_Å": 1.72, "bonded": "C to 1 Rh; H to 1 Rh"}, "after": {"eV_against_the_top_on_the_structures_mesh": -0.29, "parting_C10–H11_Å": 2.51, "bonded": "C to 1 Rh; H to 1 Al and 2 Rh"}}, "at_the_top": {"bonds_to_the_slab_Å": {"C10–Rh(s)": [2.38], "H11–Rh(s)": [1.68]}, "own_bonds_Å": {"C1–C4": 1.55, "C4–C7": 1.55, "C7–C10": 1.53, "C1–C13": 1.53, "C10–C13": 1.52}, "bader_charge_e": -0.15, "bader_charges_e": {"C1": 0.02, "C4": 0.03, "C7": 0.02, "C10": -0.12, "C13": 0.03}, "work_function_eV": {"clean": 5.05, "with_it": 4.41}, "d_band_centre_of_the_bonded_atoms_when_clean_eV": -1.61, "largest_move_of_a_slab_atom_Å": 0.19, "wavenumbers_cm-1": "836i 43 52 70 91 125 193 224 382 486 592 653 745 799 866 873 884 899 981 988 1035 1045 1129 1139 1163 1186 1236 1257 1261 1293 1298 1415 1425 1428 1451 1654 2851 2884 2896 2920 2925 2942 2984 2999 3025", "structure_Å": "C1 0.00 0.00 3.41; H2 -0.52 -0.47 2.55; H3 -0.64 -0.16 4.29; C4 1.42 -0.60 3.57; H5 1.63 -0.88 4.61; H6 1.52 -1.53 2.97; C7 2.41 0.49 3.08; H8 3.22 0.08 2.46; H9 2.90 0.98 3.94; C10 1.56 1.54 2.37; H11 1.00 0.52 1.11; H12 2.02 2.54 2.37; C13 0.23 1.49 3.12; H14 -0.62 1.97 2.59; H15 0.36 2.05 4.06; Rh(s) 1.55 1.64 0.00"}}, "notes": ["In RPBE the reactant lies above the free molecule at this structure, so that method's rates here mean little.", "No barrier was sought between the gas and its adsorbed state."], "run_times": ["a search for a fragment's poses with the learned potential PET-MAD (79 atoms): 340 s on 16 vCPUs (AMD EPYC).", "a search for a step's saddles with the learned potential PET-MAD (79 atoms): 1,460 s on 16 vCPUs (Intel Xeon).", "rev-vdW-DF2 search for a saddle and its ends in our DFT code, with the learned potential PET-MAD choosing the steps (79 atoms): 445 s on 16 vCPUs (AMD EPYC).", "rev-vdW-DF2 relaxation of a slab in our DFT code (64 atoms): 21 s on 16 vCPUs (AMD EPYC).", "rev-vdW-DF2 single point on a slab in our DFT code, with a search for lower electronic states, 3 runs (64 to 79 atoms): 12 to 348 s each on 16 vCPUs (AMD EPYC, Intel Xeon).", "r²SCAN+rVV10 single point on a slab in our DFT code, with a search for lower electronic states, 2 runs (64 to 79 atoms): 72 to 90 s each on 16 vCPUs (AMD EPYC).", "optB88-vdW single point on a slab in our DFT code, with a search for lower electronic states, 2 runs (64 to 79 atoms): 21 to 35 s each on 16 vCPUs (AMD EPYC).", "RPBE single point on a slab in our DFT code, with a search for lower electronic states, 2 runs (64 to 79 atoms): 18 to 24 s each on 16 vCPUs (AMD EPYC).", "searches for saddles and their ends with a learned potential, and not DFT (79 atoms): 6 s on one shared H100.", "rev-vdW-DF2 force constants of an adsorbate by finite differences in our DFT code, 3 runs (79 atoms): 486 to 539 s each on 16 vCPUs (Intel Xeon)."]}